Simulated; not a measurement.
{"formula": "CdGeAs2", "space_group": "I-42d", "property": "sound speeds, the Debye temperature, and rough estimates of the thermal conductivity", "method": {"name": "Christoffel's equation for sound, starting from the crystal as relaxed in MS2", "program": "VASP 6.6.1", "run_in": "MS2", "by_quantity": ["Debye temperature, longitudinal speed of sound, transverse speed of sound: MS2, from the elastic constants"], "in_general": "The elastic constants, from strained cells in the ground state's own method, give the speeds and the Debye temperature. Cahill's model gives the conductivity of a glass, and Slack's formula a rough one for the crystal, with no scattering calculated and the anharmonicity guessed from Poisson's ratio. In our test on 51 measured crystals, with r²SCAN's elastic constants, Slack's was typically off by a factor of 2.6, either way. The ground state's own program gives the stresses. Our own scripts fit the elastic constants to them, and apply the published formulas."}, "values": {"longitudinal_sound_speed_of_a_polycrystal_in_km/s": 4.28, "shear_sound_speed_of_a_polycrystal_in_km/s": 2.34, "Debye_mean_of_the_sound_speeds_in_km/s": 2.59, "highest_sound_speed_in_any_direction_in_km/s": 4.56, "lowest_sound_speed_in_any_direction_in_km/s": 1.84, "acoustic_impedance_of_a_polycrystal_in_MRayl": 24.0, "Debye_temperature_from_the_elastic_constants_in_K": 264, "least_lattice_thermal_conductivity_at_300_K_by_Cahill's_model_in_W/(m_K)": 0.56, "lattice_thermal_conductivity_at_300_K_by_Slack's_formula_in_W/(m_K)": 4.1}, "structure": {"cell": {"a": 5.937, "c": 11.236}, "sites": [["Cd", "4a", 0, 0, 0], ["Ge", "4b", 0, 0, 0.5], ["As", "8d", 0.2793, 0.25, 0.125]], "relaxed_in": "MS2", "starting_structure": "a calculated one from the Materials Project"}, "notes_on_the_results": {"notes": ["Sound, from the elastic constants by VASP's MS2: in a polycrystal 4.28 km/s lengthwise and 2.34 in shear, from a bulk modulus of 61.8 GPa, a shear modulus of 30.8 GPa and a density of 5.62 g/cm³. Its acoustic impedance is 24.0 MRayl.", "The three waves' speeds in km/s are 4.05, 2.72 and 2.68 along a; 3.82, 2.72 and 2.72 along c. Over all directions they range from 1.84 to 4.56.", "Debye temperature: 264 K, from a mean speed of 2.59 km/s, which is over the single crystal's directions and weights the slowest waves most.", "Cahill's model gives 0.56 W/(m K) at 300 K for the conductivity that its lattice would have as a glass, which is roughly the least that it could have.", "Slack's formula gives 4.1 W/(m K) at 300 K, for 8 atoms in the primitive cell and a Grüneisen parameter of 1.69, which is only guessed from Poisson's ratio, 0.29. No scattering of phonons was calculated."]}, "run_times": {"this_calculation": ["The learned potential PET-OMat, finite-difference Hessian to precondition DFT's relaxation, 4 runs (8 atoms): 12 to 13 s each on 4 vCPUs (AMD EPYC), summing to 49 s.", "VASP, MS2 relaxation in a fixed cell for the elastic constants, 4 runs (8 atoms, 12×12×12 k-mesh): from 17 min (3 steps) to 70 min (4 steps) on 32 vCPUs, summing to 2.5 h.", "Together these used 78 vCPU-hours."]}}